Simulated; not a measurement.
{"formula": "RhSbO4", "space_group": "Cmmm", "property": "plasma frequency and Fermi velocity", "method": {"name": "r²SCAN", "program": "The DFT code and BoltzTraP2 26.3.1", "known_error": "In our tests on 28 metals, its plasma frequencies missed the measured ones by 13% in the median and were mostly too high, most of all in the magnets Fe and FeSn, at 1.7 and 2.6 times the measured."}, "notes": ["The remaining notes are on the crystal's structure and ground state.", "The ground state's two gaps alone don't show whether spin–orbit coupling has inverted the bands."], "caution": "Some of these results are doubtful; see the notes after them.", "values": {"plasma_frequency_eV": null, "rms_fermi_velocity_1e5_m_per_s": null, "resistivity_times_mean_free_path_1e-16_ohm_m2": null}, "structure": {"cell": {"a": 6.432, "b": 6.557, "c": 3.167}, "sites": [["Rh", "2a", 0, 0, 0], ["Sb", "2c", 0.5, 0, 0.5], ["O", "4h", 0.1959, 0, 0.5], ["O", "4i", 0, 0.3088, 0]], "relaxed_in": "r²SCAN", "starting_structure": "a calculated one from the Alexandria database"}, "ground_state": {"method": "r²SCAN", "program": "dft", "energy_above_hull_meV_per_atom": 34, "magnetic_order": "none"}, "notes_on_the_results": {"notes": ["The sums over the Fermi surface are at 300 K, without spin–orbit coupling. The plasma frequency is Drude's, unscreened. All electrons are taken to have one mean free path λ, which isn't calculated. Correlations that make electrons heavier are left out. The figures below failed a check, so they are only a guide, and aren't given as values.", "The plasma frequency is 0.86 eV along b, 0.75 along c and 0.70 along a, with a root mean square of 0.77. The root-mean-square velocity is 2.05 × 10⁵ m/s. On their own k-mesh, these sums have 0.060 states per eV and atom at the Fermi level.", "The resistivity times λ is 178 × 10⁻¹⁶ Ω m² along b, 211 along c and 243 along a, with a harmonic mean of 207.", "These figures aren't settled: between the two densest k-meshes that were used, the lowest, the middle and the highest plasma frequency differ by 0.07, 0.02 and 0.06 eV, and their root mean square by 6%.", "These figures fail our check of the slopes at some points, where the interpolated ones are about 12% too shallow.", "The remaining notes are on the crystal's structure and ground state.", "The crystal lies 34 meV per atom above another structure of this formula, one from the Materials Project in space group I4_1md.", "The ground state's bands, in r²SCAN, touch or overlap only slightly, and that functional can close a real gap."]}, "run_times": {"this_property": ["r²SCAN single point with band energies, 6 runs (6 atoms, 700 k-points): from 14 s to 17 s (both of those: bands at 320 k-points) on 4 vCPUs (Intel Xeon), summing to 92 s.", "r²SCAN single point with band energies, 5 runs (6 atoms, 700 k-points): from 7 s (bands at 2,947 k-points) to 18 s (bands at 3,165 k-points) on 16 vCPUs, summing to 65 s.", "BoltzTraP2, band interpolation and Boltzmann transport, 3 runs (6 atoms, 2 bands): from 3 s (173 irreducible k-points) to 6 s (1,171 irreducible k-points) on 4 vCPUs (AMD EPYC), summing to 12 s.", "BoltzTraP2, band interpolation and Boltzmann transport, 2 runs (6 atoms, 2 bands): 27 s (3,165 irreducible k-points) and 4.4 min (8,841 irreducible k-points) on 32 vCPUs (AMD EPYC).", "Together these used 3.0 vCPU-hours."]}}